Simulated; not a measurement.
{"formula": "BaGa2O3S", "space_group": "Imm2", "property": "lattice thermal conductivity", "of": {"temperature_K": 600}, "method": {"name": "the phonons' Boltzmann equation with three-phonon, four-phonon and isotope scattering, and wave-like tunnelling between branches, on forces from r²SCAN", "program": "The DFT code, phono3py 4.13 and FourPhonon 1.3, with our own scripts for the force constants", "known_error": "In our tests near 300 K, some in PBEsol, crystals that were too anharmonic for this method or had imaginary modes came out at 0.3 to 4 times the measured value."}, "notes": ["The crystal is taken as perfectly ordered, and any mixing of its elements on one kind of site, as in a solid solution, would usually lower the conductivity, and greatly if their masses differ widely.", "An element's sites are numbered in the order in which the structure lists them.", "Wavevectors q are in the reciprocal axes of the conventional cell. After ≡ comes the shortest equivalent one.", "The remaining notes are on the crystal's structure and ground state.", "The gap in r²SCAN is typically 20 to 30% too narrow, by our tests."], "caution": "Some of these results are doubtful; see the notes after them.", "structure": {"cell": {"a": 8.957, "b": 9.911, "c": 5.509}, "sites": [["Ba", "2a", 0, 0, 0], ["Ba", "2b", 0, 0.5, 0.3278], ["Ga", "8e", 0.1951, 0.1879, 0.4879], ["O", "4d", 0, 0.2017, 0.3883], ["O", "8e", 0.2176, 0.1717, 0.8188], ["S", "4c", 0.304, 0, 0.3303]], "relaxed_in": "r²SCAN", "starting_structure": "a calculated one, made by putting other elements into a structure from the Materials Project or the Crystallography Open Database and relaxing it with the learned potential PET-OMat"}, "values": {"conductivity_W_per_m_K": null}, "ground_state": {"method": "r²SCAN", "program": "dft", "energy_above_hull_meV_per_atom": 14, "magnetic_order": "none"}, "notes_on_the_results": {"notes": ["The conductivity isn't settled, since at 600 K the calculated widths of its phonons are on average 10.0% of their frequencies, and we trust this perturbation theory only up to 8%. Without four-phonon scattering, whose calculated rates are unsure once they are so high, the mean width would be 5.9%. The fitted force constants give no imaginary phonon.", "The solution itself came to 1.01 W/(m K), as a mean over directions. That and the figures below may be far off, and count as no values. In our tests, crystals that were too anharmonic mostly came out at 0.4 to 0.9 times their measured conductivities, but CuI at 4 times. The force constants were fitted to the forces in 100 randomly displaced supercells, with Born charges found by perturbation theory with r²SCAN.", "By direction, the solution came to 1.28 W/(m K) along a, 0.79 along b and 0.96 along c.", "The heat capacity is 2.23 MJ/(m³ K). In displacements as large as classical thermal motion's, the cubic forces are 25% of the harmonic ones. The strongest bonds set that figure, which says little of a loosely held atom. Over all the modes, most of which carry little heat, the phonons' widths are on average 10.0% of their frequencies, and would be 5.9% without four-phonon scattering. Four-phonon collisions make 29% of the scattering of those that carry the heat.", "Half of the heat is carried by phonons below 44 cm⁻¹, and nine tenths below 266, in a spectrum that reaches 808 and whose widest gap runs from 556 to 656. Half is carried by free paths of over 9.1 nm, in modes that hold 0.47% of the heat capacity. Half is carried by phonons that are faster than 2.4 km/s, and half by those that live longer than 3.2 ps. These medians follow whichever modes still carry the heat, so more scattering can raise them.", "By frequency, in steps of 50 cm⁻¹ from zero, the shares of the heat are 60, 15, 5, 4, 4, 2, 1, 1, 0 and 2%, with 3% above 500. By branch, counted from the lowest at each wavevector, the first 6 carry 18, 31, 21, 1, 1 and 1%, and the other 36 together 27%.", "These are the 8 modes with the largest shares of the heat on this mesh of 630 wavevectors, each with its number of equivalent wavevectors, its frequency, speed and lifetime, and their joint share: branch 3 at q = (1/7, 0, 0), ×2, 28 cm⁻¹, 5.2 km/s, 13 ps, 4.6%; branch 3 at q = (0, 0, 1/9), ×2, 36 cm⁻¹, 5.2 km/s, 6.0 ps, 3.0%; branch 2 at q = (1/7, 0, 0), ×2, 15 cm⁻¹, 2.8 km/s, 27 ps, 2.9%; branch 2 at q = (0, 0, 1/9), ×2, 19 cm⁻¹, 2.8 km/s, 20 ps, 2.9%; branch 2 at q = (1/7, 0, 1/9), ×4, 26 cm⁻¹, 2.8 km/s, 12 ps, 2.8%; branch 2 at q = (1/7, 1/5, 1/9), ×8, 30 cm⁻¹, 2.5 km/s, 7.0 ps, 2.4%; branch 3 at q = (0, 1/5, 1/9), ×4, 45 cm⁻¹, 4.4 km/s, 3.9 ps, 2.3%; branch 3 at q = (1/7, 0, 1/9), ×4, 44 cm⁻¹, 5.0 km/s, 3.2 ps, 2.3%. The modes nearest Γ also stand for the longer waves that the mesh misses, so their shares, and those of the lowest frequencies, depend on the mesh. The four-phonon rates are sampled at random, so the lifetime and share of a mode that is scattered mostly that way can be far off.", "It would be 31% higher without four-phonon scattering, the same with one isotope of each element, and the same by relaxation times, which treat every collision as resisting the flow. Tunnelling between modes gives 42% of it, or 0.43 W/(m K), which is left out of the shares of the heat above. Our own correction for the longest sound waves, which phono3py's mesh samples poorly, gives 9% of the conductivity. In grains of 100 nm, whose walls scatter every phonon, it is 0.93 W/(m K), or 92% as much. That includes 0.43 W/(m K) of tunnelling, which was calculated again with the walls' scattering added to the modes' widths. Of the heat in those grains, tunnelling aside, half is carried below 46 cm⁻¹ and nine tenths below 299, and the lowest three branches carry 66%. With tunnelling, the conductivity within such a grain is 1.17 W/(m K) along a, 0.74 along b and 0.87 along c. Tunnelling isn't calculated again for the mean values without four-phonon scattering and with one isotope of each element, but is held at 0.43 W/(m K).", "By the fitted force constants, the lowest optical mode at Γ is 68 cm⁻¹, moving the atoms mostly along b, with 91% of its kinetic energy on Ba (73% on Ba2 and 18% on Ba1); and the lowest mode of the waves that double the cell, at the zone-boundary point q = (0, 0, 1) ≡ (0, 1, 0), is 38 cm⁻¹, with 52% of its kinetic energy on Ga, 34% on O (29% on O2) and 14% on S. Under 40 cm⁻¹ the fit can be off by tens of cm⁻¹, and can hide a weak instability. A mode can be low because its atoms are heavy, so these shares needn't show which atom is held most loosely.", "At 600 K its phonons are strongly damped. Heat then also shifts their frequencies, which is left out, and can change the value by a third or more.", "A separate calculation of its harmonic spectrum, by frozen waves, found no imaginary mode at its own wavevectors."]}, "run_times": {"this_property": ["Drawing of randomly displaced supercells: 2 s on 4 vCPUs (AMD EPYC).", "r²SCAN single point, 42 runs: from 14 s (42 atoms, 6 k-points) to 29 s (42 atoms, 2×2×2 k-mesh) on 4 vCPUs (AMD EPYC), summing to 15 min.", "r²SCAN single point, 62 runs: from 7 s (70 atoms, 4 k-points) to 20 s (70 atoms, 2×2×2 k-mesh) on 16 vCPUs (AMD EPYC), summing to 11 min.", "r²SCAN DFPT permittivity and Born charges with their ground state (14 atoms, 45 k-points, further k-points of its own for the field's response): 14 s on 16 vCPUs (AMD EPYC).", "phono3py and FourPhonon, phonon Boltzmann transport with three-phonon scattering and randomly sampled four-phonon processes, after a fit of force constants to given forces (14 atoms, 630 three-phonon q-points): 6.4 min on 16 vCPUs (AMD EPYC).", "Together these used 5.8 vCPU-hours."]}}